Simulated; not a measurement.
{"formula": "Ba11Ta6S26", "space_group": "P1", "property": "effective masses", "method": {"name": "r²SCAN+rVV10 without spin–orbit coupling or phonons, as the bare bands' conductivity masses, averaged over each edge's carriers at 300 K", "program": "The DFT code and BoltzTraP2 26.3.1", "known_error": "In our tests against HSE06 with spin–orbit coupling, r²SCAN's mean masses were 8% off for the electrons of 12 semiconductors and 13% off for the holes of nine, which were mostly too light."}, "notes": ["A carrier's mass is the harmonic mean over directions.", "The distance to the next band is the least at one k-point, among the states within 0.1 eV of the edge.", "Values are capped at 50 mₑ. A heavier mass is only rough, and the interpolation's noise can make it far too light."], "caution": "The crystal's structure or ground state is in some doubt; see the notes after the results.", "structure": {"cell": {"a": 6.818, "b": 11.958, "c": 14.323, "alpha": 97.41, "beta": 102.66, "gamma": 90.5}, "sites": [["Ba", "1a", 0, 0, 0], ["Ba", "1a", 0.019, 0.7003, 0.2077], ["Ba", "1a", 0.1018, 0.3572, 0.2148], ["Ba", "1a", 0.2034, 0.0632, 0.418], ["Ba", "1a", 0.2986, 0.4274, 0.5978], ["Ba", "1a", 0.4172, 0.1315, 0.8153], ["Ba", "1a", 0.5058, 0.4904, 0.003], ["Ba", "1a", 0.6066, 0.1599, 0.2045], ["Ba", "1a", 0.7152, 0.5562, 0.4205], ["Ba", "1a", 0.7844, 0.921, 0.5958], ["Ba", "1a", 0.9052, 0.628, 0.8088], ["Ta", "1a", 0.233, 0.7346, 0.4769], ["Ta", "1a", 0.3605, 0.7881, 0.714], ["Ta", "1a", 0.4774, 0.8101, 0.954], ["Ta", "1a", 0.7288, 0.2317, 0.4788], ["Ta", "1a", 0.8777, 0.2835, 0.7114], ["Ta", "1a", 0.9726, 0.3194, 0.9443], ["S", "1a", 0.0276, 0.5038, 0.0224], ["S", "1a", 0.0645, 0.6708, 0.612], ["S", "1a", 0.0563, 0.1808, 0.6057], ["S", "1a", 0.0862, 0.0938, 0.2097], ["S", "1a", 0.1652, 0.384, 0.8099], ["S", "1a", 0.1712, 0.8688, 0.8272], ["S", "1a", 0.2093, 0.5561, 0.3907], ["S", "1a", 0.2762, 0.9247, 0.6057], ["S", "1a", 0.2744, 0.2515, 0.0225], ["S", "1a", 0.3251, 0.7509, 0.0628], ["S", "1a", 0.417, 0.8192, 0.3888], ["S", "1a", 0.4181, 0.6396, 0.8247], ["S", "1a", 0.4479, 0.3046, 0.3916], ["S", "1a", 0.5146, 1.0032, 0.0064], ["S", "1a", 0.5404, 0.6806, 0.6015], ["S", "1a", 0.5647, 0.1758, 0.6094], ["S", "1a", 0.6611, 0.8828, 0.8004], ["S", "1a", 0.6715, 0.3764, 0.8186], ["S", "1a", 0.7082, 0.4952, 0.211], ["S", "1a", 0.7034, 0.0514, 0.3988], ["S", "1a", 0.7657, 0.2515, 0.0296], ["S", "1a", 0.791, 0.4235, 0.6054], ["S", "1a", 0.8048, 0.7564, 0.0062], ["S", "1a", 0.9187, 0.7969, 0.406], ["S", "1a", 0.9205, 0.1378, 0.8187], ["S", "1a", 0.9579, 0.3097, 0.4053]], "relaxed_in": "r²SCAN+rVV10", "starting_structure": "a calculated one from the Alexandria database"}, "values": {"electron_mass_mₑ": 0.61, "electron_masses_by_direction_mₑ": {"at 6° from a": 0.45, "at 6° from b": 0.54, "at 2° from the normal to the ab plane": 1.2}, "electron_density_of_states_mass_mₑ": 0.59, "effective_density_of_conduction_states_at_300_K_per_cm3": 1.1e+19, "conduction_bottom_at": "Γ", "distance_to_the_next_conduction_band_eV": 0.45, "hole_mass_mₑ": 1.4, "hole_masses_by_direction_mₑ": {"at 26° from a": 0.76, "at 3° from [110]": 1.1, "normal to the ab plane": "over 50"}, "hole_density_of_states_mass_mₑ": 1.8, "effective_density_of_valence_states_at_300_K_per_cm3": 6e+19, "valence_top_at": "Γ", "distance_to_the_next_valence_band_eV": 0.09}, "ground_state": {"method": "r²SCAN+rVV10", "program": "dft", "energy_above_hull_meV_per_atom": 22, "magnetic_order": "none"}, "notes_on_the_results": {"notes": ["Holes, whose edge lies at Γ: 0.76 mₑ at 26° from a, 1.11 at 3° from [110] and 140 normal to the ab plane, with a harmonic mean of 1.35. Their density-of-states mass, with all bands and valleys, is 1.79 mₑ. At the edge's own wavevector, the next band lies 0.18 eV lower. Among the states within 0.1 eV of the edge, that vertical distance falls to about 0.09 eV.", "The remaining notes are on the crystal's structure and ground state.", "At its size, the gap in r²SCAN+rVV10 is typically 20 to 40% too narrow, by our tests, and can be under half the real one."]}, "run_times": {"this_property": ["r²SCAN+rVV10 single point with band energies, 5 runs (43 atoms, 24 k-points): from 51 s (bands at 28 k-points) to 5.2 min (bands at 320 k-points) on 16 vCPUs (AMD EPYC), summing to 16 min.", "BoltzTraP2, band interpolation and Boltzmann transport (43 atoms, 12 bands, 343 irreducible k-points): 4 s on 4 vCPUs (AMD EPYC).", "Together these used 4.3 vCPU-hours."]}}